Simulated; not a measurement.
{"formula": "MnIn3Cl5", "space_group": "I4/mcm", "property": "magnetic ground state among collinear orders", "method": {"name": "r²SCAN+U+rVV10 (U = 1.7 eV on Mn)", "program": "dft", "known_error": "On oxides and halides with a U in our tests, it told rightly whether a magnet has a net moment or is an antiferromagnet in 158 of 184, missed measured ordered moments by 0.3 μB on average, and gave an order to 10 of 11 that really have none. Its competing phases and elements may have used any of our builds. Put on one zero, their energies agreed within 0.13 meV per atom in nine of ten, but about one magnetic run in fifty ended in another state."}, "notes": ["The moments are spins alone, and a site's is that within a sphere whose radius is about 0.4 of its atom's shortest bond.", "A label such as Cl2 counts that element's sites, in the structure's order.", "In our tests on five chlorides and bromides, the gap in r²SCAN with a U was up to 1.5 eV too narrow."], "caution": "Some of these results are doubtful; see the notes after them.", "values": {"magnetic_order": "antiferromagnetic", "kind_of_order_is_decided_in_this_method": true, "net_moment_μB_per_formula_unit": 0.0, "site_moments_μB": {"Mn": [4.32, -4.32], "Cl2": [0.03, -0.03]}, "list_of_orders": [{"order": "the ground state's order (spins opposed in all of the Mn–Mn pairs at 5.64 Å and all at 7.66 Å)", "energy_meV_per_magnetic_atom": -2.6}, {"order": "spins opposed in all of the Mn–Mn pairs at 5.64 Å and none at 7.66 Å", "energy_meV_per_magnetic_atom": -2.3}, {"order": "spins opposed in half of the Mn–Mn pairs at 5.64 Å and all at 7.66 Å", "energy_meV_per_magnetic_atom": -1.5}, {"order": "spins opposed in half of the Mn–Mn pairs at 5.64 Å and half at 7.66 Å", "energy_meV_per_magnetic_atom": -1.4}, {"order": "parallel spins", "energy_meV_per_magnetic_atom": 0}]}, "structure": {"cell": {"a": 7.976, "c": 15.318}, "sites": [["Mn", "4b", 0, 0.5, 0.25], ["In", "4a", 0, 0, 0.25], ["In", "8h", 0.1524, 0.6524, 0], ["Cl", "4c", 0, 0, 0], ["Cl", "16l", 0.1646, 0.6646, 0.3462]], "relaxed_in": "r²SCAN+U+rVV10 (U = 1.7 eV on Mn)", "starting_structure": "a calculated one from the Alexandria database"}, "ground_state": {"method": "r²SCAN+U+rVV10", "program": "dft", "energy_above_hull_meV_per_atom": 48}, "notes_on_the_results": {"notes": ["By their coarse meshes of k-points, the list's energies can be several meV off.", "Spins are opposed in all of the Mn–Mn pairs at 5.64 Å and in all at 7.66 Å. The spins form alternating (101) layers, 3.5 Å apart.", "This is the lowest state found from seven collinear starts. The list's distances and energies, per Mn, are from rougher runs with fewer k-points, on the structure relaxed from parallel spins. With the full k-points, and relaxed only where that promised a gain, this state lies 2.4 meV per Mn below parallel spins. Relaxing this order promised next to no gain, so its structure is the one to which the parallel start relaxed. The list leaves out further states, from −1.2 up."]}}